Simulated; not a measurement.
{"formula": "Cu2MnGeTe4", "space_group": "I-42m", "property": "magnetocrystalline anisotropy and orbital moments", "method": {"name": "r²SCAN with spin–orbit coupling, in the projected form, by second variation", "program": "dft", "known_error": "On insulators with first-row d³ or high-spin d⁵ ions in our tests, it missed the measured anisotropy by up to 0.35 meV per magnetic atom. On eight of those in the DFT code, second variation missed by up to 0.13 meV, which was half of that crystal's measured value, and gave the wrong sign for one with a tiny anisotropy. r²SCAN has no unique form for spins that can tilt. On 60 random magnets with small cells, in the DFT code but with older PAW data and coarser k-meshes, the spin–orbit part in its multicollinear form, which we trust less, differed from the projected form's by a median of 21%, and had the other sign for 6. In the projected form, second variation came within 10% of self-consistent runs for 56 of the 58 of those that had both."}, "notes": ["These values belong to the calculated collinear order, which may well not be the real one, and another order would have others.", "In the calculated order, spins are opposed in half of the Mn–Mn pairs at 6.08 Å and in half at 7.33 Å. The real crystal's pattern can be another.", "The anisotropy is for 0 K, and includes the dipolar energy. We haven't tested the orbital moments against measurements.", "The remaining notes are on the crystal's structure and ground state.", "The ground state's band edges weren't searched for again with spin–orbit coupling, so its gap with that may be too wide. The ground state's two gaps alone don't show whether spin–orbit coupling has inverted the bands.", "r²SCAN+rVV10 can choose the wrong magnetic order, or give one to a crystal that really has none."], "caution": "The crystal's structure or ground state is in some doubt; see the notes after the results.", "structure": {"cell": {"a": 6.079, "c": 11.873}, "sites": [["Cu", "4d", 0, 0.5, 0.25], ["Mn", "2a", 0, 0, 0], ["Ge", "2b", 0, 0, 0.5], ["Te", "8i", 0.2433, 0.2433, 0.3658]], "relaxed_in": "r²SCAN+rVV10", "starting_structure": "a calculated one from the Materials Project"}, "values": {"anisotropy_constant_MJ_per_m3": 0.12, "anisotropy_energy_meV_per_magnetic_atom": 0.16, "easy_axis": "[0 −0.09 1]", "hard_axis": "[0 1 0.02]", "direction_is_clear_of_the_known_error": false, "orbital_moments_μB": {"spins along [0 −0.09 1]": {"Mn": 0.03}, "spins along a": {"Mn": 0.021}}}, "ground_state": {"method": "r²SCAN+rVV10", "program": "dft", "energy_above_hull_meV_per_atom": 26, "magnetic_order": "antiferromagnetic"}, "notes_on_the_results": {"notes": ["Spin–orbit coupling is added to the collinear state by second variation. In r²SCAN the spin moments within atomic spheres are Mn ±4.32 μB. Without spin–orbit coupling, and on a rough k-mesh, the gap is about 0.3 eV.", "The easiest direction comes out as [0 −0.09 1]. Spins along a cost 0.163 meV per magnetic atom more, and along [0 1 0.02], the hardest, 0.418. The barrier between the first two is K = 0.119 MJ/m³, to within about 0.002 from the k-points and their smearing. In our tests on insulators semilocal functionals have missed by as much as this K, so which direction is easiest is in some doubt. The order has less symmetry than the crystal, and this is for the domain whose spins are reversed by the shortest step along b and kept by that along a.", "In meV per magnetic atom, the energy along a less that along [0 −0.09 1] is made of +0.175 from spin–orbit coupling in second variation and −0.012 from the dipolar fields between the atoms (without a sample's shape). Half the change in each element's spin–orbit energy is Cu +0.003, Mn +0.253, Ge −0.001, Te −0.089. That splits what two elements cause together equally between them, and would add up to the first part if second order were exact.", "Orbital moments are means over a site's atoms, projected on orthogonalised (Löwdin) atomic orbitals, in second variation, and positive where parallel to the atom's spin.", "The dipolar part is summed over the spin density of the run without spin–orbit coupling. It leaves out each atom's field on itself, taking an atom to be all the points that lie nearest to it.", "In its projected form, r²SCAN sees the spin density only along the direction that is being tested, so a tilt of the spins away from that direction has no exchange field.", "The finest k-mesh has 400 points, with a smearing of 0.05 eV. The directions are compared by their free energies at that smearing. The PAW data and the cutoff, of 528 eV, are the defaults of the DFT code.", "The remaining notes are on the crystal's structure and ground state.", "Calculated moments can open a gap as narrow as this crystal's in one that is really a metal, as r²SCAN's do in TaSe₂, though a real gap may also be wider."]}, "run_times": {"this_property": ["r²SCAN single point (16 atoms, 50 k-points, spin-polarised): 34 s on 8 vCPUs (Intel Xeon).", "NumPy and SciPy, dipolar sum over the spin density: 9 s on 8 vCPUs (Intel Xeon).", "r²SCAN single point with force-theorem magnetic anisotropy, continued from the converged state, 2 runs (16 atoms, 50 k-points, spin-polarised): 80 s and 7.1 min (400-point k-mesh for the non-self-consistent bands) on 8 vCPUs (Intel Xeon).", "Together these used 73 vCPU-minutes."]}}